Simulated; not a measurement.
{"formula": "Ag3MnF6", "space_group": "P2_1/c", "property": "band gap", "method": {"name": "HSE06, without phonons or spin–orbit coupling", "program": "dft", "known_error": "In our tests on 44 magnetic insulators of 3d metals, HSE06 missed the measured gap, mostly an edge of absorption, by 0.7 eV on average, and was usually too wide."}, "notes": ["Excitations within a partly filled d shell can absorb light far below this gap.", "The remaining notes are on the crystal's structure and ground state.", "r²SCAN+U can choose the wrong magnetic order, or give one to a crystal that really has none."], "caution": "The crystal's structure or ground state is in some doubt; see the notes after the results.", "values": {"band_gap_eV": 2.77, "gap_type": "direct", "valence_top_at": "Γ", "conduction_bottom_at": "Γ", "least_direct_gap_eV": 2.77, "sizes_of_the_largest_moments_within_atomic_spheres_μB": {"Mn": 3.31}}, "structure": {"cell": {"a": 5.83, "b": 6.022, "c": 9.174, "beta": 120.79}, "sites": [["Ag", "2a", 0, 0, 0], ["Ag", "4e", 0.1971, 0.0793, 0.7411], ["Mn", "2d", 0.5, 0, 0.5], ["F", "4e", 0.1453, 0.1705, 0.4401], ["F", "4e", 0.3093, 0.7342, 0.4412], ["F", "4e", 0.4145, 0.0421, 0.2748]], "relaxed_in": "r²SCAN+U (U = 1.7 eV on Mn)", "starting_structure": "a calculated one from the Alexandria database"}, "ground_state": {"method": "r²SCAN+U", "program": "dft", "energy_above_hull_meV_per_atom": 8, "band_gap_eV": 1.14, "magnetic_order": "ferromagnetic", "kind_of_order_is_decided_in_this_method": false}, "notes_on_the_results": {"notes": ["Both edges belong to the majority spin.", "The remaining notes are on the crystal's structure and ground state.", "The magnetic order is undecided, since the lowest states are too close to rank with confidence.", "The gap depends on the order: in r²SCAN+U and on the same k-points, another state, with opposed spins and no net moment, has a gap that is 0.23 eV wider."]}, "run_times": {"this_property": ["HSE06 single point with band energies (20 atoms, 30 k-points, bands at 6 k-points, spin-polarised): 60 s on 16 vCPUs (AMD EPYC)."]}}